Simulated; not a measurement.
{"subject": "Diffusion of one Ir adatom on Nb(100)", "series": ["Adatoms on Nb(100), in which the adatom changes", "Ir adatoms on metals' bcc (100) faces, in which the substrate's metal changes"], "substrate": "The cell has Nb₉₆ and one adatom, in 13.17 × 13.17 Å at 90°, and is 23.7 Å high. It was cut from the bcc crystal (a = 3.294 Å in r²SCAN+rVV10), and its lowest 32 atoms are held. The clean slab was relaxed in each semilocal method, also from one random shake, which found nothing lower by over 0.02 eV. No other reconstruction was tried, whatever the real face does.", "method": {"r²SCAN+rVV10": "Plane-wave PAW in the DFT code, with a cutoff of 570 eV (the middle of a smooth one), 3 × 3 k-points centred on Γ, Gaussian smearing of 0.15 eV extrapolated to zero, and a dipole correction. Spin is collinear, with a free moment. Each site and saddle is converged to 0.03 eV/Å on DFT's own forces, and each saddle's DFT curvature along its path is negative or nearly zero, unless a doubt says otherwise. Forces had an SCF tolerance of 1e-6 eV an atom, which is looser than the default. Each energy had the default, and the program's search for lower electronic states.", "PBEsol": "Converged in the same way at its own lattice constant (-0.7%), with a cutoff of 420 eV. r²SCAN+rVV10's points didn't give its barriers, so it had a search of its own, from those paths.", "RPBE": "Converged in the same way at its own lattice constant (+1.1%), with a cutoff of 420 eV. r²SCAN+rVV10's points didn't give its barriers, so it had a search of its own, from those paths.", "search": "The learned potential PET-MAD-S v1.6.0 and then PET-OMat-S v1.0.0, corrected to this case's 50 r²SCAN+rVV10 points, proposed the structures. From 5 unlike places it found 2 sites and traced 1 path between sites, and 2 exchanges with one surface atom, of which DFT followed the lowest if it came within about 0.6 eV of the hops. Every energy here is DFT's, but which sites a saddle joins, and the stability of each point in other directions, rest on that corrected potential.", "left_out": "The energies have no zero-point or thermal part, and no spin–orbit coupling. The cell is neutral, and the surface has no defects but those named."}, "known_errors": ["Against 87 measured barriers on flat faces, mostly of metals, r²SCAN+rVV10's median error is 26% (0.08 eV), more often too high than too low, which misses our mark of 20%. Between cases that share an adatom or a substrate and differ by over 0.1 eV, it has the right order in 169 of 186 pairs, with a mean error of 47% of the mean difference. The measurements have errors too, and those of different laboratories sometimes differ severalfold. On the 67 that all three have, the median errors are 25% in r²SCAN+rVV10, 26% in PBEsol and 19% in RPBE.", "Against 26 measured adsorption energies of metal atoms, nearly all on metals, r²SCAN+rVV10's median error is 26% (0.53 eV; always guessing the measured median gives 15%), and it binds too strongly in 21. That misses our mark of 10%.", "A harder search from other starts, begun on another potential, was made for 24 random cases of this sort. It changed none of 31 barriers by over 0.03 eV, and 2 more had a value in only one of the searches. Rearranged structures are only met by chance, and it met one over 0.1 eV below the usual search's lowest in 1 of those cases. In one its lowest site was 1.6 eV (20%) higher.", "In 15 random cases on flat metals, two more layers with a finer k-mesh and more vacuum changed barriers by a mean of 0.01 eV (2% of their mean size) and at most 0.03 eV, and adsorption energies by a mean of 0.04 eV (1% or less of their mean size) and at most 0.14 eV. In 1 case the larger cell gave no barrier. In one more the two cells' lowest sites were unlike structures, 2.8 eV apart.", "In 11 random cases on flat metals, a wider cell changed barriers by a mean of 0.01 eV (3% of their mean size) and at most 0.07 eV, and adsorption energies by a mean of 0.04 eV (1% of their mean size) and at most 0.11 eV. In one more the two cells' lowest sites were unlike structures, 1.1 eV apart."], "meanings": "An adsorption energy is from the clean slab and the free atom, and is negative where the atom binds. A barrier for hopping is the highest saddle on the lowest route that was found from the adatom's lowest site to a copy of it, less that site's energy. A structure counts as rearranged, and not as a site, if an atom of the slab has left its place, or if the adatom lies over 2 Å below where it would touch the slab from above (by covalent radii). In an exchange the adatom takes a surface atom's place, and that atom becomes the adatom. Its barrier also counts from the lowest site.", "doubts": ["Some of these results are doubtful; see the notes after them."], "energies_eV": {"barrier for hopping, in the easiest direction": {"r²SCAN+rVV10": 1.468, "PBEsol": 1.475, "RPBE": 1.53}, "barrier for exchange with a surface atom": {"r²SCAN+rVV10": 1.464, "PBEsol": 1.405, "RPBE": 1.507}, "adsorption energy": {"r²SCAN+rVV10": -8.737, "PBEsol": -9.438, "RPBE": -7.88}}, "agreement_between_methods": ["The barrier for hopping spans 0.062 eV among these 3 methods, or 4% of their mean size.", "The adsorption energy spans 1.558 eV among these 3 methods, or 18% of their mean size.", "Of the easiest hop and exchange, exchange is lower in PBEsol and RPBE, while the two lie within 0.02 eV in r²SCAN+rVV10.", "They agree on the sign of each energy that more than one of them gives."], "rates_per_second": {"about": "At 25, 100, 250 and 400 °C, for crossing one copy of that saddle from the site that its barrier counts from, by transition-state theory with no tunnelling or recrossing. Every method takes r²SCAN+rVV10's prefactors, which treat the adatom alone, on a held slab, as a quantum harmonic oscillator. The prefactors haven't been checked against measurements, and an error of 0.1 eV in a barrier changes a rate 49-fold at 25 °C and 5.6-fold at 400 °C.", "hopping, in the easiest direction": {"prefactor": "2.0e12, 2.0e12, 2.0e12, 2.0e12 (from vibrations of 2.7, 2.7 and 4.1 THz at the site, and 3.6 and 4.2 THz across the saddle)", "r²SCAN+rVV10": "3.1e-13, 3.0e-8, 1.5e-2, 2.1e1", "PBEsol": "2.4e-13, 2.4e-8, 1.2e-2, 1.8e1", "RPBE": "2.8e-14, 4.4e-9, 3.7e-3, 7.1e0", "fastest_over_slowest": "11, 6.9, 4, 2.9"}, "exchange with a surface atom": {"prefactor": "2.0e12, 2.0e12, 2.0e12, 2.0e12 (assumed to be that for hopping in the easiest direction, so these rates may be tenfold off or more)", "r²SCAN+rVV10": "3.6e-13, 3.4e-8, 1.6e-2, 2.2e1", "PBEsol": "3.6e-12, 2.1e-7, 5.9e-2, 6.1e1", "RPBE": "6.8e-14, 8.9e-9, 6.1e-3, 1.1e1", "fastest_over_slowest": "53, 24, 9.6, 5.8"}}, "routes_in_r²SCAN+rVV10": {"barrier for hopping, in the easiest direction": "Routes of this height span the whole plane. On the corrected potential one of them has 1 move, of 3.3 Å, and advances by (-3.3, 0.0) Å.", "barrier for exchange with a surface atom": "On the corrected potential the Nb atom that is pushed out ends 4.3 Å from where the adatom was."}, "sites_and_saddles_in_r²SCAN+rVV10": {"lowest site": {"place": "a fourfold hollow", "nearest_neighbours_A": "4 Nb at 2.59, 1 Nb at 3.01", "height_over_the_clean_slab's_outermost_atom_A": 1.46, "most_displaced_atom_of_the_slab": "Nb, by 0.16 Å", "adatom's_Bader_charge_e": -1.35, "adatom's_Hirshfeld_moment_muB": 0.36, "cell's_moment_muB": 0.62, "change_in_the_work_function_eV": 0.14, "atoms_around_the_adatom_A": "Ir 0.00 0.00 0.00; Nb -1.56 1.56 -1.35; Nb -1.56 -1.56 -1.35; Nb 1.56 -1.56 -1.35; Nb 1.56 1.56 -1.35; Nb 0.00 0.00 -3.01"}, "saddle of the hop": {"energy_over_the_lowest_site_eV": 1.468, "nearest_neighbours_A": "2 Nb at 2.42, 1 Nb at 2.54", "height_over_the_clean_slab's_outermost_atom_A": 0.87, "most_displaced_atom_of_the_slab": "Nb, by 0.72 Å", "adatom's_Bader_charge_e": -1.52, "adatom's_Hirshfeld_moment_muB": 0.05, "cell's_moment_muB": 1.69, "change_in_the_work_function_eV": 0.29, "adatom's_rough_share_of_the_motion_along_the_path": 0.71, "atoms_around_the_adatom_A": "Ir 0.00 0.00 0.00; Nb 0.59 -2.28 -0.54; Nb 0.59 2.28 -0.54; Nb -0.96 0.00 -2.35; Nb 2.15 0.00 -2.06; Nb -2.45 -1.62 -0.81; Nb -2.45 1.62 -0.81"}, "saddle of the exchange": {"energy_over_the_lowest_site_eV": 1.464, "nearest_neighbours_A": "1 Nb at 2.47, 1 Nb at 2.58, 2 Nb at 2.60", "height_over_the_clean_slab's_outermost_atom_A": 0.51, "most_displaced_atom_of_the_slab": "Nb, by 1.52 Å, with its neighbours 1 Ir at 2.58, 1 Nb at 2.59, 1 Nb at 2.71, 1 Nb at 2.72, 1 Nb at 3.11 Å", "adatom's_Bader_charge_e": -1.57, "adatom's_Hirshfeld_moment_muB": 0.0, "change_in_the_work_function_eV": 0.21, "adatom's_rough_share_of_the_motion_along_the_path": 0.5, "atoms_around_the_adatom_A": "Ir 0.00 0.00 0.00; Nb 0.83 0.83 -2.18; Nb -1.82 -1.82 0.21; Nb -0.86 2.42 -0.39; Nb 2.42 -0.86 -0.39; Nb -2.41 0.62 -1.81; Nb 0.62 -2.42 -1.81; Nb 2.32 2.32 -0.52; Nb -0.88 -0.89 -3.68"}, "end of the exchange": {"nearest_neighbours_A": "1 Nb at 2.49, 1 Nb at 2.65, 2 Nb at 2.67, 1 Nb at 2.77", "height_over_the_clean_slab's_outermost_atom_A": -0.12, "most_displaced_atom_of_the_slab": "Nb, by 2.50 Å, with its neighbours 1 Ir at 2.49, 2 Nb at 2.60, 1 Nb at 2.79, 1 Nb at 3.08 Å", "place": "in the place of the atom that it pushed out", "adatom's_Bader_charge_e": -1.64, "adatom's_Hirshfeld_moment_muB": 0.0, "change_in_the_work_function_eV": -0.07, "atoms_around_the_adatom_A": "Ir 0.00 0.00 0.00; Nb -1.34 -1.34 1.63; Nb -1.58 -1.58 -1.43; Nb -1.55 1.72 -1.33; Nb 1.72 -1.55 -1.33; Nb 1.72 1.72 -1.33; Nb 0.07 0.07 -3.05; Nb -3.11 0.01 0.28; Nb 0.01 -3.11 0.28; Nb 0.08 3.27 0.14; Nb 3.27 0.08 0.14"}, "other site 1": {"energy_over_the_lowest_site_eV": 1.45, "nearest_neighbours_A": "2 Nb at 2.40, 1 Nb at 2.57, 1 Nb at 2.74", "height_over_the_clean_slab's_outermost_atom_A": 0.84, "most_displaced_atom_of_the_slab": "Nb, by 0.75 Å", "adatom's_Bader_charge_e": -1.49, "adatom's_Hirshfeld_moment_muB": 0.04, "cell's_moment_muB": 1.93, "change_in_the_work_function_eV": 0.31, "atoms_around_the_adatom_A": "Ir 0.00 0.00 0.00; Nb 0.23 -2.33 -0.53; Nb 0.23 2.33 -0.53; Nb -1.31 0.00 -2.22; Nb 1.80 0.00 -2.06; Nb -2.83 1.65 -0.79; Nb -2.83 -1.66 -0.79; Nb 3.46 1.67 -0.81; Nb 3.46 -1.67 -0.81"}}, "in_the_other_searches": {"PBEsol": {"lowest site": {"place": "a fourfold hollow", "nearest_neighbours_A": "4 Nb at 2.58, 1 Nb at 2.97", "size_of_the_adatom's_moment_muB": 0.0}, "saddle of the easiest hop": {"nearest_neighbours_A": "2 Nb at 2.39, 2 Nb at 2.63", "size_of_the_adatom's_moment_muB": 0.0}}, "RPBE": {"lowest site": {"place": "a fourfold hollow", "nearest_neighbours_A": "4 Nb at 2.63, 1 Nb at 3.04", "size_of_the_adatom's_moment_muB": 0.0}, "saddle of the easiest hop": {"nearest_neighbours_A": "2 Nb at 2.43, 1 Nb at 2.67, 1 Nb at 2.68", "size_of_the_adatom's_moment_muB": 0.0}}}, "clean_surface": {"work_function_eV": {"r²SCAN+rVV10": 3.64, "PBEsol": 3.66, "RPBE": 3.39}, "top_layer's_d_band_centre_from_the_Fermi_level_eV": {"r²SCAN+rVV10": {"Nb": 0.66}}}, "free_atom": {"moment_muB": {"r²SCAN+rVV10": 3.0, "PBEsol": 3.0, "RPBE": 3.0}}, "notes_on_the_results": {"doubts": ["For the saddle of the hop, the program warned in r²SCAN+rVV10 that it couldn't confirm the electronic state as the lowest."]}, "run_times": ["r²SCAN+rVV10 relaxation of a bulk metal in the DFT code (1 atoms): 10 s on 8 vCPUs (AMD EPYC).", "r²SCAN+rVV10 relaxation of a clean slab (96 atoms): 1,505 s on 16 vCPUs (AMD EPYC).", "search for sites and paths on the learned potential PET-MAD-S v1.6.0 (97 atoms): 249 s on 8 vCPUs (AMD EPYC).", "r²SCAN+rVV10 single points that steer the search in the DFT code, 6 runs (97 atoms): 23 to 54 s each on one H100.", "search for sites and paths on the learned potential PET-OMat-S v1.0.0, corrected to the DFT points so far, 22 runs (97 atoms): 75 to 286 s each on 8 vCPUs (AMD EPYC, Intel Xeon).", "r²SCAN+rVV10 points that settle a minimum, and its search for lower states, in the DFT code, 3 runs (97 atoms): 137 to 180 s each on one H100.", "r²SCAN+rVV10 points that settle a saddle, and its search for lower states, in the DFT code, 4 runs (97 atoms): 151 to 280 s each on one H100.", "r²SCAN+rVV10 single point of a clean slab, with the search for lower states, in the DFT code (96 atoms): 84 s on one H100.", "r²SCAN+rVV10 states of a free atom in the DFT code (1 atoms): 242 s on 8 vCPUs (AMD EPYC).", "r²SCAN+rVV10 single points for the adatom's vibrations in the DFT code, 3 runs (97 atoms): 41 to 81 s each on one H100.", "PBEsol relaxation of a bulk metal in the DFT code (1 atoms): 8 s on 8 vCPUs (AMD EPYC).", "PBEsol relaxation of a clean slab, 2 runs (96 atoms): 76 to 498 s each on 16 vCPUs (Intel Xeon).", "PBEsol single point of a clean slab, with the search for lower states, in the DFT code (96 atoms): 527 s on 16 vCPUs (Intel Xeon).", "PBEsol states of a free atom in the DFT code (1 atoms): 30 s on 8 vCPUs (AMD EPYC).", "PBEsol points that settle a minimum, and its search for lower states, in the DFT code, 2 runs (97 atoms): 40 to 43 s each on one H100.", "PBEsol points that settle a saddle, and its search for lower states, in the DFT code, 5 runs (97 atoms): 48 to 88 s each on one H100.", "RPBE relaxation of a bulk metal in the DFT code (1 atoms): 8 s on 8 vCPUs (AMD EPYC).", "RPBE relaxation of a clean slab, 2 runs (96 atoms): 34 to 669 s each on 16 vCPUs (AMD EPYC).", "RPBE single point of a clean slab, with the search for lower states, in the DFT code (96 atoms): 440 s on 16 vCPUs (AMD EPYC).", "RPBE states of a free atom in the DFT code (1 atoms): 49 s on 8 vCPUs (AMD EPYC).", "RPBE points that settle a minimum, and its search for lower states, in the DFT code, 2 runs (97 atoms): 35 s each on one H100.", "RPBE points that settle a saddle, and its search for lower states, in the DFT code, 5 runs (97 atoms): 56 to 124 s each on one H100.", "PBEsol single points that steer the search in the DFT code, 3 runs (97 atoms): 14 to 18 s each on one H100.", "RPBE single points that steer the search in the DFT code, 2 runs (97 atoms): 16 to 20 s each on one H100."]}